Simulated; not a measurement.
{"formula": "NdCoB5O10", "space_group": "P2_1/c", "property": "magnetic ordering temperature, exchange couplings and magnons", "method": {"name": "r²SCAN+U (U = 2.3 eV on Co) fit to collinear orders' energies, with a classical Monte Carlo", "program": "Our DFT code and UppASD 6.0.2", "known_error": "On oxides and fluorides with a U it was mostly too low, and came within a quarter of the measured ordering temperature for 7 of 9 in our first test but only 1 of 11 in a second, where it gave 0.1 to 2 times the measured one, and it was far too high for a ferromagnetic iodide."}, "notes": ["These values belong to the calculated collinear order, which may well not be the real one, and another order would have others.", "The couplings are from the energies of collinear orders, with the relaxed crystal held. 12 runs were made, in cells of up to 136 atoms. The k-meshes have 8 to 27 points.", "The Curie–Weiss temperature is much rougher than an ordering temperature, and can have the wrong sign where couplings compete.", "A coupling's neighbours are the number of such pairs that an atom of its first site has, on average.", "With the same couplings, quantum spins S would have mean-field and Curie–Weiss temperatures (S + 1)/S times as large as these classical ones.", "With a U the couplings and magnons may still be too strong. Classical spins order too low, which can hide that in the temperature.", "The remaining notes are on the crystal's structure and ground state.", "Nd is calculated as trivalent, with its 4f electrons held in the core, so their moment and levels are left out. Its PAW file is pslibrary's, regenerated with an added f projector that was set by agreement with VASP.", "In our tests on oxides, the gap in r²SCAN with a U missed measured ones by 0.5 eV on average, and was about as often too wide as too narrow.", "r²SCAN+U can choose the wrong magnetic order, or give one to a crystal that really has none."], "caution": "The crystal's structure or ground state is in some doubt; see the notes after the results.", "structure": {"cell": {"a": 8.695, "b": 7.618, "c": 12.52, "beta": 131.05}, "sites": [["Nd", "4e", 0.0532, 0.1865, 0.235], ["Co", "4e", 0.4741, 0.59, 0.8742], ["B", "4e", 0.0929, 0.6724, 0.6089], ["B", "4e", 0.1562, 0.5944, 0.0039], ["B", "4e", 0.2702, 0.0339, 0.052], ["B", "4e", 0.353, 0.5807, 0.2649], ["B", "4e", 0.4853, 0.185, 0.9144], ["O", "4e", 0.0293, 0.7221, 0.989], ["O", "4e", 0.0867, 0.1076, 0.9141], ["O", "4e", 0.118, 0.5418, 0.8862], ["O", "4e", 0.2125, 0.719, 0.2395], ["O", "4e", 0.2269, 0.5219, 0.6435], ["O", "4e", 0.3189, 0.5346, 0.1357], ["O", "4e", 0.3224, 0.0822, 0.8113], ["O", "4e", 0.3199, 0.6264, 0.5093], ["O", "4e", 0.4332, 0.1535, 0.4306], ["O", "4e", 0.4426, 0.1519, 0.1291]], "relaxed_in": "r²SCAN+U (U = 2.3 eV on Co)", "starting_structure": "a measured one from the Crystallography Open Database"}, "values": {"curie_temperature_without_4f_moments_K": null, "mean_field_temperature_without_4f_moments_K": null, "curie_weiss_temperature_without_4f_moments_K": 8.1, "model_keeps_the_order": true, "magnon_bandwidth_meV": null, "mean_spins_with_what_they_induce_μB": {"Co": 3.0}, "chief_couplings": [{"pair": "Co–Co", "distance_Å": 3.18, "neighbours": 1, "J_meV": 2.08}, {"pair": "Co–Co", "distance_Å": 5.12, "neighbours": 2, "J_meV": 0.01}]}, "ground_state": {"method": "r²SCAN+U", "program": "our DFT code", "energy_above_hull_meV_per_atom": 0, "magnetic_order_without_4f_moments": "ferromagnetic", "kind_of_order_is_decided_in_this_method": false}, "notes_on_the_results": {"notes": ["They are fitted to E = −Σ J e·e over pairs of unit vectors, so a positive J favours parallel spins. There are 6 couplings, out to 7.5 Å, which take in those of longer bonds. Of the couplings, 4 are too small to tell from none, and taken as none. The fit misses the energies by 0.01 meV per spin, where those energies span 2.1 meV per spin. The 4f spins of Nd are left out, since those electrons are held in the core. So these results are for the other spins alone. In the real crystal the 4f spins couple to those, which can change the order, its temperature and its magnons, most where the other spins' own couplings are weak.", "All of one atom's couplings add up to: Co +2.10 meV.", "In the model this order is stable against every small turn, so no spiral, canting or other order lies lower.", "In a classical Monte Carlo (UppASD) it is disordered even at a twenty-fifth of the 8.1 K of mean field, so no ordering temperature or magnons are given. Its couplings of over a twentieth of the strongest join the spins only into small groups.", "The remaining notes are on the crystal's structure and ground state.", "The magnetic order is undecided, since the lowest states are too close to rank with confidence."]}, "run_times": {"this_property": ["Our DFT code, r²SCAN+U single point, 12 runs (spin-polarised): from 31 s (68 atoms, 3×3×3 k-mesh) to 97 s (136 atoms, 8 k-points) on 16 vCPUs (AMD EPYC), summing to 11 min.", "UppASD, classical Heisenberg Monte Carlo temperature scan with the model's ground state and spin waves (4 spins and 6 couplings per cell, supercells of some thousands of spins): 14 s on 16 vCPUs (AMD EPYC).", "Together these used 3.0 vCPU-hours."]}}